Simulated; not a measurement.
{"formula": "Ti2Pt2Cu2ZnAl", "space_group": "P-4m2", "property": "plasma frequency and Fermi velocity", "method": {"name": "r²SCAN", "program": "The DFT code and BoltzTraP2 26.3.1", "known_error": "In our tests on 28 metals, its plasma frequencies missed the measured ones by 13% in the median and were mostly too high, most of all in the magnets Fe and FeSn, at 1.7 and 2.6 times the measured."}, "notes": ["BoltzTraP2 interpolated the bands from 180 irreducible k-points. The sums over the Fermi surface are at 300 K, without spin–orbit coupling. The plasma frequency is Drude's, unscreened. All electrons are taken to have one mean free path λ, which isn't calculated. Correlations that make electrons heavier are left out."], "structure": {"cell": {"a": 4.32, "c": 6.082}, "sites": [["Ti", "1a", 0, 0, 0], ["Ti", "1c", 0.5, 0.5, 0.5], ["Pt", "2g", 0, 0.5, 0.2585], ["Cu", "2g", 0, 0.5, 0.757], ["Zn", "1b", 0.5, 0.5, 0], ["Al", "1d", 0, 0, 0.5]], "relaxed_in": "r²SCAN", "starting_structure": "a calculated one from the Open Quantum Materials Database"}, "values": {"plasma_frequency_eV": 3.14, "rms_fermi_velocity_1e5_m_per_s": 2.78, "resistivity_times_mean_free_path_1e-16_ohm_m2": 14.8, "lowest_plasma_frequency_eV": 3.13, "highest_plasma_frequency_eV": 3.15, "resistivity_times_mean_free_path_along_best_axis_1e-16_ohm_m2": 14.6, "resistivity_times_mean_free_path_along_worst_axis_1e-16_ohm_m2": 14.9}, "ground_state": {"method": "r²SCAN", "program": "dft", "energy_above_hull_meV_per_atom": 14, "magnetic_order": "none"}, "notes_on_the_results": {"notes": ["The plasma frequency is 3.13 eV in the ab plane and 3.15 along c, with a root mean square of 3.14. On their own k-mesh, these sums have 0.69 states per eV and atom at the Fermi level.", "The resistivity times λ is 14.9 × 10⁻¹⁶ Ω m² in the ab plane and 14.6 along c, with a harmonic mean of 14.8."]}, "run_times": {"this_property": ["r²SCAN single point with band energies, 2 runs (8 atoms, 392 k-points): 20 s (bands at 75 k-points) and 30 s (bands at 180 k-points) on 4 vCPUs (AMD EPYC).", "r²SCAN single point with band energies (8 atoms, 392 k-points, bands at 320 k-points): 16 s on 16 vCPUs (AMD EPYC).", "BoltzTraP2, band interpolation and Boltzmann transport, 2 runs (8 atoms, 6 bands): 3 s (75 irreducible k-points) and 3 s (180 irreducible k-points) on 4 vCPUs (AMD EPYC).", "Together these used 8.0 vCPU-minutes."]}}